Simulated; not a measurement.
{"material": "P-3m1 Ta₂C(01-11) on P-6m2 WN(10-10)", "family": "joints between two conductors", "design": {"substrate": "WN", "film": "Ta2C", "fit": 1}, "method": "One abrupt interface between two stoichiometric slabs in vacuum, at 0 K, with the film strained to the substrate. Indices are on the axes of each space group's standard setting. Each crystal was relaxed beforehand in r²SCAN+rVV10 in VASP. The learned potential PET-MAD ranked its faces and endings, and with D3 chose the arrangement, and but for magnetic metals and some other magnets set the film's thinning and inner displacements and each slab's far face, which DFT holds as they are. r²SCAN+rVV10 in our DFT code (PAW, 480 eV, dipole correction) relaxed up to 6 Å on each side of the interface, and the same atoms of each slab alone, for up to three pairs of endings. The values are those of the pair with the highest work of separation less the cost of its two cuts, which is the potential's less what the bare slabs gain in DFT.", "check_against_measurements": {"summary": "The works were compared with published values for 30 pairs. The 6 pairs of solid elements, whose values rest on estimated surface energies, were 0.27 J/m² off (root mean square), but the 24 of a metal on a carbide, nitride or boride, mostly measured as liquid drops and then raised by 28% (the median by which the solid metals' calculated surface energies exceed their liquids' measured surface tensions), were 1.3 J/m² too high on average, and their differences hardly beat predicting none (1.15 against 1.26 J/m²). The work functions of 41 faces, nearly all of elements, were 0.31 eV off, and 0.11 eV too low on average. Works between other compounds, and the distance, are unchecked. About a fifth of the library was added after this comparison: most of its magnets, ordered alloys and semimetals, every crystal of over 24 atoms, and those with Pr, Nd or a noble gas.", "properties": {"work of separation": {"bar": "missed, with an error in a change of 1.18 J/m², against a bar of 0.45 and 1.44 for predicting no change", "least_change_taken_as_resolved": "1.45 J/m²"}, "contact potential": {"bar": "missed, with an error in a change of 0.41 eV, against a bar of 0.30 and 0.82 for predicting no change", "least_change_taken_as_resolved": "0.45 eV"}}}, "warnings": ["Nothing tests how far the two crystals would react in time, or whether this interface could be grown. Other faces, endings or oxygen contents can give very different values."], "substrate": {"formula": "WN", "space_group": "P-6m2", "lattice_lengths_A": [2.845, 2.845, 2.888], "face": "(10-10)", "cells_in_the_ending": 1, "outer_planes_before_relaxing": "N, W at 0.8 Å, N at 2.5 Å", "on_the_relaxed_bare_face": "each element's outermost atom lies at a depth of 0.0 Å for N and 0.7 Å for W", "bare_work_function_eV": 5.13}, "film": {"formula": "Ta2C", "space_group": "P-3m1", "lattice_lengths_A": [3.103, 3.103, 4.935], "face": "(01-11)", "cells_in_the_ending": 1, "outer_planes_before_relaxing": "TaC, Ta at 0.4 Å, TaC at 2.5 Å, Ta at 2.7 Å", "on_the_relaxed_bare_face": "each element's outermost atom lies at a depth of 0.0 Å for C and 0.0 Å for Ta", "note": "The lattice lengths are the unstrained crystal's, and the bare levels the strained film's.", "bare_work_function_eV": 4.53}, "fit": "4 cells of Ta₂C(01-11) on 8 of WN(10-10), with [1-213] along [1-210], in 65.7 Å² and 140 atoms; the film is strained by −1.2% and −4.6% in the plane and +2.0% along its normal", "values": {"work_of_separation_J_per_m2": 3.01, "shortest_distance_across_A": 2.07, "contact_potential_eV": -0.6}, "standard_errors": {}, "definitions": {"work_of_separation_J_per_m2": "The energy to part the interface into two relaxed slabs, with the film still strained.", "shortest_distance_across_A": "The shortest distance between an atom of the substrate and one of the film.", "contact_potential_eV": "The film's work function less the substrate's, on the bare faces that join."}, "search": ["the learned potential PET-MAD, with D3's dispersion, relaxed 32 placings, and has a work of separation of 3.17 J/m² for this one", "WN ends, before relaxing and in one cell of its face, in N, W at 0.8 Å, N at 2.5 Å", "Ta₂C ends, before relaxing and in one cell of its face, in TaC, Ta at 0.4 Å, TaC at 2.5 Å, Ta at 2.7 Å"], "other_endings": [], "bonding": "shortest distance across 2.07 Å (Ta–N, the film's atom first); contacts within 1.17 times their covalent radii and 0.7 Å of both atoms' shortest: Ta–N 15.2 per nm² at 2.07–2.52 Å, Ta–W 1.5 per nm² at 3.17 Å", "structure": {"cell_A": [[-5.69, 0.0, 0.0], [-2.845, -11.551, 0.0], [0.0, 0.0, 35.84]], "symbols": "W N W N W N W N W N W N W N W N W N W N W N W N W N W N W N W N W N W N W N W N W N W N W N W N W N W N W N W N W N W N W N W N W N W N W N W N W N W N W N W N Ta C Ta Ta C Ta Ta C Ta Ta C Ta Ta C Ta Ta C Ta Ta C Ta Ta C Ta Ta C Ta Ta C Ta Ta C Ta Ta C Ta Ta C Ta Ta C Ta Ta C Ta Ta C Ta Ta C Ta Ta C Ta Ta C Ta Ta C Ta", "substrate_atoms": 80, "positions_from_the_learned_potential_A": [[-5.69, -8.67, 6.8], [-4.27, -7.22, 7.51], [-4.27, -8.66, 9.16], [-2.85, -7.22, 10.01], [-5.69, -8.66, 11.64], [-4.27, -7.22, 12.46], [-4.24, -8.66, 14.1], [-2.84, -7.23, 14.88], [-5.64, -8.66, 16.55], [-4.2, -7.29, 17.28], [-5.69, -5.78, 6.8], [-4.27, -4.33, 7.51], [-4.27, -5.78, 9.16], [-2.85, -4.33, 10.01], [-5.69, -5.78, 11.64], [-4.27, -4.33, 12.46], [-4.27, -5.78, 14.09], [-2.87, -4.35, 14.86], [-5.69, -5.78, 16.55], [-4.31, -4.4, 17.26], [-5.69, -2.89, 6.8], [-4.27, -1.45, 7.51], [-4.27, -2.89, 9.16], [-2.85, -1.44, 10.01], [-5.69, -2.89, 11.64], [-4.27, -1.44, 12.46], [-4.29, -2.89, 14.1], [-2.86, -1.44, 14.86], [-5.7, -2.9, 16.6], [-4.28, -1.47, 17.32], [-2.84, -8.67, 6.8], [-7.11, -7.22, 7.51], [-7.11, -8.66, 9.16], [-5.69, -7.22, 10.01], [-2.84, -8.66, 11.64], [-7.11, -7.22, 12.46], [-7.1, -8.66, 14.11], [-5.68, -7.19, 14.88], [-2.83, -8.68, 16.54], [-7.08, -7.2, 17.16], [-2.84, -5.78, 6.8], [-1.42, -4.33, 7.51], [-1.42, -5.78, 9.16], [-5.69, -4.33, 10.01], [-2.84, -5.78, 11.64], [-1.42, -4.33, 12.46], [-1.44, -5.78, 14.1], [-5.7, -4.34, 14.88], [-2.86, -5.79, 16.51], [-1.5, -4.3, 17.16], [-2.84, -2.89, 6.8], [-1.42, -1.45, 7.51], [-1.42, -2.89, 9.16], [-5.69, -1.44, 10.01], [-2.84, -2.89, 11.64], [-1.42, -1.44, 12.46], [-1.44, -2.89, 14.11], [-5.7, -1.48, 14.93], [-2.88, -2.89, 16.49], [-1.48, -1.42, 17.28], [-2.84, -0.0, 6.8], [-4.27, -10.11, 7.51], [-1.42, -0.0, 9.16], [-2.85, -10.11, 10.01], [-2.84, 0.0, 11.64], [-4.27, -10.11, 12.46], [-1.41, -0.01, 14.11], [-2.84, -10.11, 14.91], [-5.7, -11.55, 16.49], [-4.28, -10.13, 17.42], [-5.69, -0.0, 6.8], [-7.11, -10.11, 7.51], [-4.27, -0.0, 9.16], [-5.69, -10.11, 10.01], [-5.69, 0.0, 11.64], [-7.11, -10.11, 12.46], [-4.28, -0.0, 14.11], [-5.66, -10.08, 14.88], [-2.87, -11.55, 16.58], [-7.04, -10.11, 17.18], [-3.23, -8.97, 29.03], [-7.15, -10.05, 29.04], [-6.06, -8.24, 28.72], [-7.35, -10.11, 26.73], [-6.22, -8.29, 26.58], [-4.39, -9.35, 26.38], [-6.49, -8.36, 24.39], [-4.65, -9.41, 24.17], [-3.52, -7.57, 23.95], [-4.9, -9.45, 21.96], [-3.78, -7.63, 21.74], [-7.65, -8.69, 21.58], [-3.96, -7.64, 19.46], [-2.83, -5.85, 19.38], [-6.08, -9.9, 19.1], [-5.36, -0.3, 29.03], [-3.59, -1.39, 29.04], [-5.35, -11.13, 28.72], [-3.79, -1.45, 26.73], [-5.51, -11.17, 26.58], [-0.83, -0.68, 26.38], [-5.78, -11.25, 24.39], [-1.1, -0.74, 24.17], [-2.81, -10.45, 23.95], [-1.34, -0.8, 21.95], [-3.08, -10.52, 21.74], [-4.07, -0.02, 21.62], [-3.27, -10.55, 19.53], [-2.18, -8.76, 19.41], [-2.6, -1.21, 19.09], [-4.65, -3.19, 29.03], [-2.88, -4.28, 29.04], [-1.79, -2.47, 28.72], [-3.08, -4.34, 26.73], [-1.96, -2.51, 26.58], [-5.81, -3.57, 26.38], [-2.22, -2.58, 24.39], [-6.08, -3.63, 24.17], [-4.95, -1.79, 23.95], [-6.31, -3.69, 21.96], [-5.2, -1.86, 21.73], [-3.36, -2.92, 21.61], [-5.37, -1.87, 19.47], [-4.32, -0.07, 19.54], [-1.75, -4.06, 19.2], [-3.94, -6.08, 29.03], [-2.17, -7.16, 29.04], [-6.77, -5.36, 28.72], [-2.37, -7.22, 26.73], [-6.94, -5.4, 26.58], [-5.1, -6.46, 26.38], [-1.51, -5.47, 24.39], [-5.36, -6.52, 24.17], [-4.23, -4.68, 23.95], [-5.6, -6.57, 21.96], [-4.48, -4.75, 21.74], [-2.66, -5.81, 21.59], [-4.65, -4.75, 19.44], [-3.54, -3.0, 19.49], [-6.76, -6.99, 19.21]], "relaxed_positions_A": [[-5.69, -8.67, 6.8], [-4.27, -7.22, 7.51], [-4.27, -8.66, 9.16], [-2.85, -7.22, 10.01], [-5.69, -8.66, 11.64], [-4.27, -7.22, 12.46], [-4.26, -8.67, 14.1], [-2.84, -7.35, 14.91], [-5.68, -8.66, 16.57], [-4.2, -7.29, 17.32], [-5.69, -5.78, 6.8], [-4.27, -4.33, 7.51], [-4.27, -5.78, 9.16], [-2.85, -4.33, 10.01], [-5.69, -5.78, 11.64], [-4.27, -4.33, 12.46], [-4.19, -5.77, 14.13], [-2.85, -4.24, 14.86], [-5.68, -5.79, 16.58], [-4.28, -4.4, 17.3], [-5.69, -2.89, 6.8], [-4.27, -1.45, 7.51], [-4.27, -2.89, 9.16], [-2.85, -1.44, 10.01], [-5.69, -2.89, 11.64], [-4.27, -1.44, 12.46], [-4.3, -2.87, 14.1], [-2.86, -1.44, 14.87], [-5.67, -2.92, 16.62], [-4.26, -1.5, 17.36], [-2.84, -8.67, 6.8], [-7.11, -7.22, 7.51], [-7.11, -8.66, 9.16], [-5.69, -7.22, 10.01], [-2.84, -8.66, 11.64], [-7.11, -7.22, 12.46], [-7.09, -8.67, 14.12], [-5.67, -7.18, 14.88], [-2.87, -8.71, 16.55], [-7.1, -7.2, 17.19], [-2.84, -5.78, 6.8], [-1.42, -4.33, 7.51], [-1.42, -5.78, 9.16], [-5.69, -4.33, 10.01], [-2.84, -5.78, 11.64], [-1.42, -4.33, 12.46], [-1.49, -5.77, 14.14], [-5.68, -4.31, 14.9], [-2.86, -5.79, 16.45], [-1.48, -4.33, 17.19], [-2.84, -2.89, 6.8], [-1.42, -1.45, 7.51], [-1.42, -2.89, 9.16], [-5.69, -1.44, 10.01], [-2.84, -2.89, 11.64], [-1.42, -1.44, 12.46], [-1.4, -2.86, 14.11], [-5.69, -1.47, 14.95], [-2.85, -2.88, 16.52], [-1.47, -1.39, 17.28], [-2.84, -0.0, 6.8], [-4.27, -10.11, 7.51], [-1.42, -0.0, 9.16], [-2.85, -10.11, 10.01], [-2.84, 0.0, 11.64], [-4.27, -10.11, 12.46], [-1.41, 0.01, 14.12], [-2.86, -10.11, 14.92], [-5.72, -11.56, 16.51], [-4.33, -10.13, 17.51], [-5.69, -0.0, 6.8], [-7.11, -10.11, 7.51], [-4.27, -0.0, 9.16], [-5.69, -10.11, 10.01], [-5.69, 0.0, 11.64], [-7.11, -10.11, 12.46], [-4.29, 0.0, 14.11], [-5.67, -10.08, 14.89], [-2.87, -11.55, 16.57], [-7.07, -10.11, 17.22], [-3.22, -8.97, 29.06], [-7.13, -10.05, 29.08], [-6.05, -8.25, 28.75], [-7.34, -10.11, 26.77], [-6.21, -8.29, 26.62], [-4.38, -9.35, 26.41], [-6.48, -8.36, 24.43], [-4.64, -9.41, 24.2], [-3.51, -7.57, 23.98], [-4.88, -9.46, 21.99], [-3.75, -7.63, 21.78], [-7.62, -8.7, 21.62], [-3.93, -7.65, 19.54], [-2.82, -5.86, 19.43], [-6.04, -9.93, 19.14], [-5.35, -0.31, 29.06], [-3.58, -1.39, 29.08], [-5.34, -11.13, 28.75], [-3.78, -1.45, 26.77], [-5.5, -11.18, 26.62], [-0.82, -0.69, 26.41], [-5.77, -11.25, 24.43], [-1.08, -0.75, 24.2], [-2.8, -10.46, 23.98], [-1.32, -0.81, 21.99], [-3.06, -10.53, 21.79], [-4.05, -0.02, 21.66], [-3.24, -10.57, 19.59], [-2.15, -8.77, 19.46], [-2.56, -1.24, 19.1], [-4.64, -3.19, 29.06], [-2.87, -4.28, 29.08], [-1.78, -2.47, 28.75], [-3.07, -4.34, 26.77], [-1.94, -2.51, 26.62], [-5.8, -3.58, 26.41], [-2.21, -2.59, 24.43], [-6.06, -3.63, 24.2], [-4.93, -1.79, 23.98], [-6.28, -3.71, 22.0], [-5.19, -1.87, 21.8], [-3.34, -2.91, 21.66], [-5.35, -1.89, 19.6], [-4.29, -0.09, 19.58], [-1.75, -4.03, 19.22], [-3.93, -6.08, 29.06], [-2.16, -7.17, 29.08], [-6.76, -5.36, 28.75], [-2.36, -7.23, 26.77], [-6.92, -5.4, 26.62], [-5.09, -6.46, 26.41], [-1.5, -5.47, 24.43], [-5.35, -6.52, 24.2], [-4.22, -4.68, 23.98], [-5.57, -6.57, 21.99], [-4.46, -4.75, 21.79], [-2.63, -5.8, 21.63], [-4.64, -4.77, 19.5], [-3.56, -3.0, 19.57], [-6.74, -7.0, 19.24]], "largest_force_eV_per_A": 0.041}, "run_times": ["structure search with the learned potential PET-MAD and D3 (140 atoms): 167 s on 16 vCPUs (AMD EPYC).", "r²SCAN+rVV10 relaxation of a slab in our DFT code, 3 runs (60 to 140 atoms): 87 to 900 s each on 16 vCPUs (AMD EPYC, Intel Xeon).", "r²SCAN+rVV10 single point of a slab in our DFT code, 3 runs (60 to 140 atoms): 52 to 480 s each on 16 vCPUs (AMD EPYC, Intel Xeon)."]}